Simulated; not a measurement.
{"formula": "Na2ScCrS4", "space_group": "P2/m", "property": "magnetic ground state among collinear orders", "method": {"name": "r²SCAN", "program": "dft", "known_error": "On insulators without a U in our tests, it told rightly whether a magnet has a net moment or is an antiferromagnet in 124 of 135, missed measured ordered moments by 0.4 μB on average, and gave an order to 9 of 22 that really have none. Its competing phases and elements may have used any of our builds. Put on one zero, their energies agreed within 0.13 meV per atom in nine of ten, but about one magnetic run in fifty ended in another state."}, "notes": ["The moments are spins alone, and a site's is that within a sphere whose radius is about 0.4 of its atom's shortest bond.", "A label such as S2 counts that element's sites, in the structure's order."], "caution": "Some of these results are doubtful; see the notes after them.", "values": {"magnetic_order": "antiferromagnetic", "kind_of_order_is_decided_in_this_method": true, "net_moment_μB_per_formula_unit": 0.0, "site_moments_μB": {"Cr": [2.82, -2.82], "S2": [0.04, -0.04]}, "list_of_orders": [{"order": "the ground state's order (spins opposed in none of the Cr–Cr pairs at 3.67 Å, all at 6.33 Å and all at 6.88 Å)", "energy_meV_per_magnetic_atom": -4.6}, {"order": "spins opposed in none of the Cr–Cr pairs at 3.67 Å, all at 6.33 Å and half at 6.88 Å", "energy_meV_per_magnetic_atom": -4.3}, {"order": "spins opposed in none of the Cr–Cr pairs at 3.67 Å, all at 6.33 Å and none at 6.88 Å", "energy_meV_per_magnetic_atom": -4.0}, {"order": "spins opposed in none of the Cr–Cr pairs at 3.67 Å, none at 6.33 Å and all at 6.88 Å", "energy_meV_per_magnetic_atom": -0.7}, {"order": "parallel spins", "energy_meV_per_magnetic_atom": 0}, {"order": "spins opposed in all of the Cr–Cr pairs at 3.67 Å, none at 6.33 Å and none at 6.88 Å", "energy_meV_per_magnetic_atom": 15.7}]}, "structure": {"cell": {"a": 6.326, "b": 3.67, "c": 6.879, "beta": 108.04}, "sites": [["Na", "1a", 0, 0, 0], ["Na", "1e", 0.5, 0.5, 0], ["Sc", "1f", 0, 0.5, 0.5], ["Cr", "1g", 0.5, 0, 0.5], ["S", "2m", 0.2498, 0, 0.7141], ["S", "2n", 0.2775, 0.5, 0.2941]], "relaxed_in": "r²SCAN", "starting_structure": "a calculated one from the Alexandria database"}, "ground_state": {"method": "r²SCAN", "program": "dft", "energy_above_hull_meV_per_atom": 24}, "notes_on_the_results": {"notes": ["By their coarse meshes of k-points, the list's energies can be several meV off.", "Spins are parallel out to 3.67 Å, and opposed in all of the Cr–Cr pairs at 6.33 Å and in all at 6.88 Å. The spins form alternating (1 0 −1) layers, 5.3 Å apart.", "This is the lowest state found from 11 collinear starts. The list's distances and energies, per Cr, are from rougher runs with fewer k-points, on the structure relaxed from parallel spins. With the full k-points, and relaxed only where that promised a gain, this state lies 4.5 meV per Cr below parallel spins. Relaxing this order promised next to no gain, so its structure is the one to which the parallel start relaxed. The list leaves out further states, from +5.2 up.", "Without a U, the gap in r²SCAN of a compound with moments on an open d shell can be several times too narrow."]}}